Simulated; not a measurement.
{"formula": "C4H8CrO5", "space_group": "C2/c", "property": "magnetic ground state among collinear orders", "method": {"name": "r²SCAN+U+rVV10 (U = 1 eV on Cr)", "program": "dft", "known_error": "On oxides and halides with a U in our tests, it told rightly whether a magnet has a net moment or is an antiferromagnet in 158 of 184, missed measured ordered moments by 0.3 μB on average, and gave an order to 10 of 11 that really have none. Its competing phases and elements may have used any of our builds. Put on one zero, their energies agreed within 0.13 meV per atom in nine of ten, but about one magnetic run in fifty ended in another state."}, "notes": ["The moments are spins alone, and a site's is that within a sphere whose radius is about 0.4 of its atom's shortest bond.", "In our tests on oxides, the gap in r²SCAN with a U missed measured ones by 0.5 eV on average, and was about as often too wide as too narrow."], "caution": "Some of these results are doubtful; see the notes after them.", "values": {"magnetic_order": "antiferromagnetic", "kind_of_order_is_decided_in_this_method": true, "net_moment_μB_per_formula_unit": 0.0, "site_moments_μB": {"Cr": [2.86, -2.86]}, "list_of_orders": [{"order": "the ground state's order (spins opposed in all of the Cr–Cr pairs at 2.80 Å, all at 5.14 Å and all at 5.40 Å)", "energy_meV_per_magnetic_atom": -255}, {"order": "spins opposed in all of the Cr–Cr pairs at 2.80 Å, none at 5.14 Å and all at 5.40 Å", "energy_meV_per_magnetic_atom": -255}, {"order": "spins opposed in all of the Cr–Cr pairs at 2.80 Å, all at 5.14 Å and none at 5.40 Å", "energy_meV_per_magnetic_atom": -255}, {"order": "spins opposed in all of the Cr–Cr pairs at 2.80 Å, none at 5.14 Å and none at 5.40 Å", "energy_meV_per_magnetic_atom": -255}, {"order": "parallel spins", "energy_meV_per_magnetic_atom": 0}]}, "structure": {"cell": {"a": 12.997, "b": 8.464, "c": 13.682, "beta": 116.8}, "sites": [["Cr", "8f", 0.0477, 0.0814, 0.4564], ["H", "8f", 0.061, 0.4916, 0.4177], ["H", "8f", 0.0953, 0.3936, 0.8259], ["H", "8f", 0.1195, 0.157, 0.3005], ["H", "8f", 0.1416, 0.3926, 0.2068], ["H", "8f", 0.1799, 0.4281, 0.6625], ["H", "8f", 0.1914, 0.2856, 0.3854], ["H", "8f", 0.1988, 0.4203, 0.9622], ["H", "8f", 0.2413, 0.3935, 0.1504], ["C", "8f", 0.0681, 0.2579, 0.9435], ["C", "8f", 0.1065, 0.4054, 0.9095], ["C", "8f", 0.1878, 0.0214, 0.688], ["C", "8f", 0.2113, 0.4577, 0.2021], ["O", "8f", 0.0096, 0.2717, 0.9962], ["O", "8f", 0.098, 0.1263, 0.9195], ["O", "8f", 0.1042, 0.0627, 0.1819], ["O", "8f", 0.1276, 0.212, 0.3667], ["O", "8f", 0.1876, 0.0899, 0.6054]], "relaxed_in": "r²SCAN+U+rVV10 (U = 1 eV on Cr)", "starting_structure": "a measured one from the Crystallography Open Database"}, "ground_state": {"method": "r²SCAN+U+rVV10", "program": "dft", "energy_above_hull_meV_per_atom": 135}, "notes_on_the_results": {"notes": ["By their coarse meshes of k-points, the list's energies can be several meV off.", "Some of its opposed spins lie within one molecule or ion, so they may only be paired there, with no long-range order.", "Spins are opposed in all of the Cr–Cr pairs at 2.49 Å. The spins form alternating (1 0 −1) layers, 2.1 to 3.6 Å apart.", "This is the lowest state found from nine collinear starts. The list's distances and energies, per Cr, are from rougher runs with fewer k-points, on the structure relaxed from parallel spins. With the two compared states relaxed and with the full k-points, this state lies 374 meV per Cr below parallel spins. The list leaves out further states, from −128 up.", "The electrons with a U may settle in several states, and this is the lowest that a search found in this cell."]}}